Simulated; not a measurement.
{"formula": "ZrNiPdGa", "space_group": "F-43m", "property": "optical response and colour of a metal", "method": {"name": "r²SCAN", "program": "dft", "known_error": "In our tests on 21 metals, its reflectance near 633 nm missed the measured one by 4 percentage points in the median, but by 19 to 28 in copper, TiN and AuAl₂, and in an earlier test by 38 in VN."}, "notes": ["The spectrum is that of independent particles, without local fields or spin–orbit coupling. The free electrons' damping isn't calculated, but taken as 0.1 eV. The transitions between bands are smeared by 0.1 eV, and their lifetimes, which would smooth peaks and dips, are left out.", "A reflectance is a flat surface's at normal incidence, and the colour is that of its mirror reflection in daylight. They and ε are means over polarisations. The film is free-standing and has that mean ε, and the sunlight is AM1.5G. The sphere is far smaller than the wavelength, and a value for a range is a mean over photon energy. The dip is the lowest clear local minimum from 390 to 750 nm, and its place is only rough.", "The lowest plasmon is taken as the first energy at which ε₁ rises through zero with an ε₂ under 2, or under 5 if that zero is sharp. The strongest peak of energy loss can lie far higher. Over 8 eV ε₁ often grazes zero, so the plasmon can be many eV wide, and another zero could have counted. Its energy hasn't been tested against measurement."], "structure": {"cell": {"a": 6.255}, "sites": [["Zr", "4a", 0, 0, 0], ["Ni", "4c", 0.25, 0.25, 0.25], ["Pd", "4d", 0.75, 0.75, 0.75], ["Ga", "4b", 0.5, 0.5, 0.5]], "relaxed_in": "r²SCAN", "starting_structure": "a calculated one from the Open Quantum Materials Database"}, "values": {"unscreened_plasma_energy_of_free_electrons_eV": 4.27, "lowest_plasmon_eV": 14.51, "interband_onset_eV": null, "reflectance_percent": {"450 nm": 43, "550 nm": 44, "633 nm": 44, "650 nm": 42}, "permittivity_at_633_nm": {"ε1": 7.9, "ε2": 15}, "dip_in_reflectance": {"wavelength_nm": 700, "reflectance_percent": 39}, "interband_ε2": {"0.5 eV": 45, "0.75 eV": 50, "1 eV": 32, "1.25 eV": 15, "1.5 eV": 11, "2 eV": 16, "3 eV": 12, "5 eV": 11}, "colour_CIELAB": {"L*": 73, "a*": 0, "b*": 2, "C*": 2}, "sunlight_absorbed_by_an_opaque_piece_percent": 47, "daylight_through_a_10_nm_film_percent": 29, "absorption_of_a_small_sphere_in_water_um2_per_um3": {"400 to 700 nm": 14, "700 to 1350 nm": 8.5}, "mean_interband_ε2_from_800_to_2500_nm": 30}, "ground_state": {"method": "r²SCAN", "program": "dft", "energy_above_hull_meV_per_atom": 100, "magnetic_order": "none"}, "notes_on_the_results": {"notes": ["The mean ε₁ first rises through zero at 1.57 eV, but with an ε₂ of 11 that is too damped to count as a plasmon. The lowest zero that is sharp, or has little loss, is the plasmon at 14.51 eV.", "Up to 8 eV, the mean ε₂ of the transitions between bands has local peaks of 17 at 2.1 eV and 18 at 4.2 eV. It is already over 1 at 0.3 eV, the lowest energy that is looked at, so no onset is given. A clear window, in which it stays under 1 just above the plasmon, is looked for only where the plasmon lies under 5 eV.", "Between 0.5 and 5 eV, a small sphere of it in water absorbs with its most prominent peak at 1.54 eV, where its cross-section for each volume is 14 μm² per μm³ and ε is −0.80 + 11i. By 5 eV that cross-section has risen further, to 49. The sphere's plasmon needs ε₁ near −3.5 and a small ε₂."]}, "run_times": {"this_property": ["r²SCAN single point with independent-particle optics (4 atoms, 1,024 k-points, 67 bands, k·p interpolation between the k-points): 37 s on 4 vCPUs (Intel Xeon)."]}}